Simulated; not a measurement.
{"formula": "SrHfO3", "space_group": "Pm-3m", "property": "refractive index and optical absorption", "method": {"name": "r²SCAN by independent particles, moved to HSE06's gap, without excitons, local fields, phonons or spin–orbit coupling", "program": "dft", "known_error": "In our tests on 54 crystals with direct gaps over 1.2 eV, it missed the refractive index measured below the gap by 3% on average, while Abbe numbers were about a quarter too high, and absorption near the edge was often only half the measured."}, "notes": ["The remaining notes are on the crystal's structure and ground state.", "The gap in r²SCAN is typically 20 to 30% too narrow, by our tests."], "caution": "Some of these results are doubtful; see the notes after them.", "values": {"refractive_index_at_long_wavelengths": 1.95, "electronic_permittivity": 3.79, "refractive_index_at_589_nm": 1.98, "abbe_number": 43, "onset_of_direct_absorption_at_1_per_μm_eV": 5.68, "onset_above_band_gap_eV": 0.32, "onset_of_direct_absorption_at_10_per_μm_eV": 6.34, "direct_absorption_at_589_nm_per_μm": 0, "efficiency_of_an_ideal_solar_cell_0.5_μm_thick_by_direct_absorption_percent": 0.0}, "structure": {"cell": {"a": 4.118}, "sites": [["Sr", "1a", 0, 0, 0], ["Hf", "1b", 0.5, 0.5, 0.5], ["O", "3c", 0, 0.5, 0.5]], "relaxed_in": "r²SCAN", "starting_structure": "a calculated one from the Materials Project"}, "ground_state": {"method": "r²SCAN", "program": "dft", "energy_above_hull_meV_per_atom": 39, "magnetic_order": "none"}, "notes_on_the_results": {"notes": ["Every transition is moved up by 1.07 eV, which makes the least direct gap 5.65 eV, as in HSE06. The band gap in HSE06 is 5.36 eV, and without phonons nothing is absorbed between the two.", "The transition across r²SCAN's least direct gap, at Γ, is allowed: its Kane energy 2|p|²/m is 1.1 eV, as a mean over polarisations. Several states lie at each end, and the Kane energy is summed over those at one end.", "Up to 13 eV, the mean ε₂, smoothed, has peaks of 9.0 at 8.5 eV and 4.6 at 12.5 eV.", "Spin–orbit coupling, which is left out, narrows the least direct gap by 0.18 eV, and may move the onsets by as much.", "The onsets share the error of HSE06's gap. In our tests on crystals other than halides to which it gave 4 to 6 eV, HSE06 missed 14 measured band gaps by 0.4 eV on average, nearly always too narrow, and 28 edges of absorption by as much, either way.", "The remaining notes are on the crystal's structure and ground state.", "The crystal lies 39 meV per atom above another structure of this formula, one from the Materials Project in space group Pnma."]}, "run_times": {"this_property": ["HSE06 single point with band energies (5 atoms, 5×5×5 k-mesh, bands at 1 k-point): 9 s on 16 vCPUs (AMD EPYC).", "r²SCAN single point with independent-particle optics, 2 runs (5 atoms, 256 k-points): 3 s (1 k-point for the optics, 21 empty bands) and 8 s (26 empty bands) on 4 vCPUs (AMD EPYC).", "Together these used 3.1 vCPU-minutes."]}}